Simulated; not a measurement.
{"formula": "Cu2PtO5", "space_group": "C2/c", "property": "magnetic ground state among collinear orders", "method": {"name": "r²SCAN", "program": "dft", "known_error": "On oxides and halides that come out as metals without a U in our tests, it told rightly whether a magnet has a net moment or is an antiferromagnet in 25 of 44, and gave moments to 32 of 38 that have no magnetic order. Its competing phases and elements may have used any of our builds. Put on one zero, their energies agreed within 0.13 meV per atom in nine of ten, but about one magnetic run in fifty ended in another state."}, "notes": ["The moments are spins alone, and a site's is that within a sphere whose radius is about 0.4 of its atom's shortest bond.", "A label such as O1 counts that element's sites, in the structure's order.", "The values with spin–orbit coupling rest on a further run, with no atom moved and the spins started along c. All the others leave it out.", "Without a U, r²SCAN can turn an insulating oxide or halide with moments into a metal.", "r²SCAN can give a metal moments that are too large, or that the real one lacks, and can choose the wrong order."], "caution": "Some of these results are doubtful; see the notes after them.", "values": {"magnetic_order": "antiferromagnetic", "kind_of_order_is_decided_in_this_method": true, "net_moment_μB_per_formula_unit": 0.0, "site_moments_μB": {"Cu": [0.82, -0.82], "Pt": [0.12, -0.12, 0.02, -0.02], "O1": [0.15, -0.15], "O2": [0.14, -0.14, 0.11, -0.11], "O3": [0.4, -0.4, 0.04, -0.04]}, "with_spin_orbit": {"sizes_of_spin_moments_μB": {"Cu": 0.82, "O": {"from": 0.04, "to": 0.39}}}, "without_it_on_the_same_k_points": {"sizes_of_spin_moments_μB": {"Cu": 0.82, "O": {"from": 0.04, "to": 0.4}}}, "list_of_orders": [{"order": "parallel spins", "energy_meV_per_magnetic_atom": 0}, {"order": "the ground state's order (spins opposed in none of the Cu–Cu pairs at 2.71 Å, all at 3.20 Å and half at 3.41 Å)", "energy_meV_per_magnetic_atom": 1.3}, {"order": "spins opposed in all of the Cu–Cu pairs at 2.71 Å, none at 3.20 Å and none at 3.41 Å", "energy_meV_per_magnetic_atom": 4.5}, {"order": "spins opposed in half of the Cu–Cu pairs at 2.71 Å, half at 3.20 Å and half at 3.41 Å", "energy_meV_per_magnetic_atom": 11.4}]}, "structure": {"cell": {"a": 9.697, "b": 5.147, "c": 7.021, "beta": 110.79}, "sites": [["Cu", "8f", 0.1289, 0.4857, 0.2191], ["Pt", "4a", 0, 0, 0], ["O", "4e", 0, 0.8087, 0.25], ["O", "8f", 0.0822, 0.3405, 0.4496], ["O", "8f", 0.1921, 0.1616, 0.1428]], "relaxed_in": "r²SCAN", "starting_structure": "a calculated one from the Alexandria database"}, "ground_state": {"method": "r²SCAN", "program": "dft", "energy_above_hull_meV_per_atom": 65}, "notes_on_the_results": {"notes": ["By their coarse meshes of k-points, the list's energies can be several meV off.", "Spins are parallel out to 2.69 Å, and opposed in all of the Cu–Cu pairs at 3.21 Å and in half at 3.41 Å.", "This is the lowest state found from 23 collinear starts. The list's distances and energies, per Cu, are from rougher runs with fewer k-points, on the structure relaxed from parallel spins. With the two compared states relaxed and with the full k-points, this state lies 11.0 meV per Cu below parallel spins. The list leaves out further states, from +13.6 up.", "In its magnetic order, a distortion strains the crystal by up to 0.3% and shifts atoms by up to 0.04 Å, which is averaged out in the structure that is given. Before that averaging, half of Cu has 6 O at 1.88 to 2.14 Å and half has 6 O at 1.90 to 2.13 Å."]}}